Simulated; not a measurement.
{"formula": "C12H16CoN6O2S2", "space_group": "P-1", "property": "Bader charges", "method": {"name": "r²SCAN+rVV10, with Bader's analysis of the density", "program": "our DFT code", "known_error": "In our tests on over 100 crystals, our DFT code's and VASP's mean charges of an element differed by 0.01 e in the median, and by about 0.3 e at most, in perchlorates, where our DFT code's match a calculation with all the electrons."}, "notes": ["Sites are numbered by element in the order of the structure's list, and are given only where an element's atoms differ by 0.05 e or more.", "A Bader charge is not an oxidation state: in a salt it's usually smaller, and in an alloy it also counts how the atoms share the space.", "Our own script averages the atoms' charges, and gives any maximum of the density on a bond between two like atoms of a non-metal or metalloid to those atoms.", "The remaining notes are on the crystal's structure and ground state.", "Without a U, the gap in r²SCAN+rVV10 of a compound with moments on an open d shell can be several times too narrow.", "r²SCAN+rVV10 can choose the wrong magnetic order, or give one to a crystal that really has none."], "caution": "The crystal's structure or ground state is in some doubt; see the notes after the results.", "structure": {"cell": {"a": 6.784, "b": 7.871, "c": 9.066, "alpha": 109.25, "beta": 111.58, "gamma": 98.94}, "sites": [["Co", "1a", 0, 0, 0], ["C", "2i", 0.1017, 0.309, 0.8837], ["C", "2i", 0.1167, 0.8031, 0.6885], ["C", "2i", 0.1918, 0.4889, 0.9004], ["C", "2i", 0.3128, 0.4071, 0.1769], ["C", "2i", 0.4089, 0.5869, 0.194], ["C", "2i", 0.4192, 0.2603, 0.6346], ["O", "2i", 0.3023, 0.9804, 0.1535], ["N", "2i", 0.0381, 0.8613, 0.783], ["N", "2i", 0.1597, 0.2698, 0.0236], ["N", "2i", 0.3431, 0.6269, 0.0541], ["H", "2i", -0.0206, 0.1964, 0.7589], ["H", "2i", 0.1398, 0.5222, 0.7877], ["H", "2i", 0.2868, 0.1821, 0.6507], ["H", "2i", 0.3407, 0.8643, 0.1074], ["H", "2i", 0.3579, 0.3741, 0.2896], ["H", "2i", 0.3453, 0.3176, 0.5409], ["H", "2i", 0.4426, 0.0816, 0.2404], ["H", "2i", 0.4937, 0.158, 0.5799], ["S", "2i", 0.2234, 0.7206, 0.5567]], "relaxed_in": "r²SCAN+rVV10", "starting_structure": "a measured one from the Crystallography Open Database"}, "values": {"mean_charges_e": {"Co": 1.46, "C": 0.45, "O": -1.25, "N": -1.35, "H": 0.21, "S": 0.14}, "charges_of_unlike_sites_e": {"C1": 0.53, "C2": 0.53, "C3": 0.55, "C4": 0.56, "C5": 0.56, "C6": -0.02, "N1": -1.43, "N2": -1.31, "N3": -1.3, "H1": 0.12, "H2": 0.12, "H3": 0.05, "H4": 0.63, "H5": 0.09, "H6": 0.05, "H7": 0.6, "H8": 0.06}, "mean_basin_volumes_Å3": {"Co": 8.9, "C": 9.6, "O": 17.4, "N": 15.3, "H": 5.3, "S": 30.7}}, "ground_state": {"method": "r²SCAN+rVV10", "program": "our DFT code", "energy_above_hull_meV_per_atom": 208, "magnetic_order": "ferromagnetic", "kind_of_order_is_decided_in_this_method": false}, "notes_on_the_results": {"notes": ["The remaining notes are on the crystal's structure and ground state.", "Its volume ends 7% smaller than in the measured structure from which it began. The calculation leaves out thermal and zero-point expansion.", "The magnetic order is undecided, since the lowest states are too close to rank with confidence.", "With one of its ions in another spin state, the crystal lies lower than in the state to which the values belong."]}, "run_times": {"this_property": ["Our DFT code, r²SCAN+rVV10 single point with Bader charges (39 atoms, 96 k-points, spin-polarised): 84 s on 16 vCPUs (AMD EPYC)."]}}